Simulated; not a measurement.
{"formula": "La3Ir2Cu2Si4", "space_group": "Immm", "property": "plasma frequency and Fermi velocity", "method": {"name": "r²SCAN", "program": "The DFT code and BoltzTraP2 26.3.1", "known_error": "In our tests on 28 metals, its plasma frequencies missed the measured ones by 13% in the median and were mostly too high, most of all in the magnets Fe and FeSn, at 1.7 and 2.6 times the measured."}, "notes": ["BoltzTraP2 interpolated the bands from 507 irreducible k-points. The sums over the Fermi surface are at 300 K, without spin–orbit coupling. The plasma frequency is Drude's, unscreened. All electrons are taken to have one mean free path λ, which isn't calculated. Correlations that make electrons heavier are left out."], "structure": {"cell": {"a": 4.144, "b": 4.213, "c": 24.47}, "sites": [["La", "2a", 0, 0, 0], ["La", "4j", 0.5, 0, 0.1467], ["Ir", "4i", 0, 0, 0.2492], ["Cu", "4j", 0.5, 0, 0.4025], ["Si", "4i", 0, 0, 0.4502], ["Si", "4j", 0.5, 0, 0.3016]], "relaxed_in": "r²SCAN", "starting_structure": "a calculated one from the Open Quantum Materials Database"}, "values": {"plasma_frequency_eV": 3.22, "rms_fermi_velocity_1e5_m_per_s": 3.75, "resistivity_times_mean_free_path_1e-16_ohm_m2": 19.1, "lowest_plasma_frequency_eV": 3.07, "highest_plasma_frequency_eV": 3.4, "resistivity_times_mean_free_path_along_best_axis_1e-16_ohm_m2": 18.4, "resistivity_times_mean_free_path_along_worst_axis_1e-16_ohm_m2": 20.1}, "ground_state": {"method": "r²SCAN", "program": "dft", "energy_above_hull_meV_per_atom": 0, "magnetic_order": "none"}, "notes_on_the_results": {"notes": ["The plasma frequency is 3.40 eV along c, 3.17 along a and 3.07 along b, with a root mean square of 3.22. On their own k-mesh, these sums have 0.55 states per eV and atom at the Fermi level.", "The resistivity times λ is 18.4 × 10⁻¹⁶ Ω m² along a, 18.8 along b and 20.1 along c, with a harmonic mean of 19.1."]}, "run_times": {"this_property": ["r²SCAN single point with band energies, 5 runs (11 atoms, 200 k-points): from 9 s (bands at 82 k-points) to 40 s (bands at 320 k-points) on 16 vCPUs, summing to 1.8 min.", "BoltzTraP2, band interpolation and Boltzmann transport, 3 runs (11 atoms, 7 bands): from 3 s (82 irreducible k-points) to 4 s (507 irreducible k-points) on 4 vCPUs (Intel Xeon), summing to 10 s.", "Together these used 30 vCPU-minutes."]}}